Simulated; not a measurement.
{"formula": "Y2NCl3", "space_group": "Pbcn", "property": "band gap", "method": {"name": "HSE06, without phonons or spin–orbit coupling, but for the values that name the coupling", "program": "dft"}, "notes": ["Coordinates of k are in the reciprocal axes of the conventional cell."], "structure": {"cell": {"a": 12.832, "b": 6.686, "c": 6.115}, "sites": [["Y", "8d", 0.0915, 0.1706, 0.0086], ["N", "4c", 0, 0.9869, 0.25], ["Cl", "4c", 0, 0.4922, 0.25], ["Cl", "8d", 0.2236, 0.1345, 0.3865]], "relaxed_in": "r²SCAN", "starting_structure": "a calculated one from the Materials Cloud three-dimensional crystals database, as copied in the data set Massive Atomic Diversity"}, "values": {"band_gap_eV": 4.85, "gap_type": "direct", "valence_top_at": "Γ", "conduction_bottom_at": "Γ", "least_direct_gap_eV": 4.85, "band_gap_with_spin_orbit_eV": 4.85}, "ground_state": {"method": "r²SCAN", "program": "dft", "energy_above_hull_meV_per_atom": 0, "band_gap_eV": 4.09, "magnetic_order": "none"}, "notes_on_the_results": {"notes": ["The valence bands are as high at a point near k = (0, 0.25, 0), to within 0.01 eV.", "Spin–orbit coupling doesn't change the gap in r²SCAN on this structure, and so is taken not to change HSE06's."], "on_the_method": {"known_error": "In our tests on ten ionic halides to which it gave 4 to 6 eV, HSE06 was 1.1 to 2.6 eV narrower than the measured band gap."}}, "run_times": {"this_property": ["HSE06 single point with band energies (24 atoms, 12 k-points, bands at 7 k-points): 26 s on 16 vCPUs (AMD EPYC).", "r²SCAN+SOC single point with band energies (24 atoms, 18 k-points, with a search for the band edges over many further k-points): 28 s on 16 vCPUs (AMD EPYC).", "Together these used 14 vCPU-minutes.", "Of these, the runs added for a study of the band edges with spin–orbit coupling (methods run: r²SCAN+SOC) used 7.5 vCPU-minutes.", "A calculation may also rest on runs that weren't added for it."]}}